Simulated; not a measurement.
{"formula": "EuAl2Si2", "space_group": "P-3m1", "property": "Mössbauer parameters", "of": {"nucleus": "151Eu"}, "method": {"name": "r²SCAN", "program": "dft", "known_error": "In our tests its isomer shifts missed 26 measured ones by 1.3 mm/s on average, of a range of 14."}, "notes": ["The parameters are for atoms at rest. Velocities are for the γ ray of 21.54 keV. The coupling is eQVzz, for the ground level's tabulated quadrupole moment Q of +903 mb (Stone, IAEA, INDC(NDS)-0833, 2021).", "The isomer shift is against EuF₃, from the density at the nucleus by a straight line that is fitted to the measured shifts of 26 sites. It spreads the shifts of Eu(II) about half as widely again as they are measured. For Eu(III) it has held only in oxides and a fluoride. Beside Cl and Br, r²SCAN left that ion partly divalent, and its shift 4 mm/s too low. We haven't compared this nucleus's calculated couplings with measured ones.", "Spin–orbit coupling is left out, which can move the gradients at and beside Eu. In our tests it moved some heavy elements' by next to nothing, and Bi's in Bi₂Se₃ by over half.", "The gradients are those of the magnetic state, whose order, uneven filling of the orbitals or slight distortion can give a site a gradient or an asymmetry that the structure's symmetry forbids.", "In a metal, Eu that is really trivalent or of intermediate valence can come out too nearly divalent, with a shift that is several mm/s too low.", "The remaining notes are on the crystal's structure and ground state.", "r²SCAN puts Eu's filled 4f levels too high, which narrows the gap of a compound of divalent Eu or closes it, and its volume can be 5% too small.", "r²SCAN can choose the wrong magnetic order in a metal."], "caution": "Some of these results are doubtful; see the notes after them.", "values": {"sites": {"Eu": {"isomer_shift_mm_per_s": -8.8, "quadrupole_coupling_mm_per_s": 0.56, "Vzz_1e21_V_per_m2": 0.44, "asymmetry": 0, "Vzz_axis": "along c"}}}, "structure": {"cell": {"a": 4.178, "c": 7.094}, "sites": [["Eu", "1a", 0, 0, 0], ["Al", "2d", "1/3", "2/3", 0.3693], ["Si", "2d", "1/3", "2/3", 0.7317]], "relaxed_in": "r²SCAN", "starting_structure": "a measured one from the Crystallography Open Database"}, "ground_state": {"method": "r²SCAN", "program": "dft", "energy_above_hull_meV_per_atom": 0, "magnetic_order": "ferromagnetic", "kind_of_order_is_decided_in_this_method": false}, "notes_on_the_results": {"notes": ["At Eu, a coarser mesh of k-points changes the quadrupole coupling by 0.04 mm/s.", "No hyperfine field is given, since in our tests at Eu and Gd its contact part was 3 to 8 times the whole measured field.", "The remaining notes are on the crystal's structure and ground state.", "Learned potentials relaxed some other structures of this formula and put them higher, and DFT didn't calculate them, so one may still be lower.", "The magnetic order is undecided, since the lowest states are too close to rank with confidence."]}, "run_times": {"this_property": ["r²SCAN single point with electric field gradients, 2 runs (5 atoms, spin-polarised): 16 s (2,025 k-points) and 38 s (4,500 k-points) on 16 vCPUs (AMD EPYC)."]}}